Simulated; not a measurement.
{"formula": "Au8In2Si", "space_group": "Cm", "property": "Bader charges", "method": {"name": "r²SCAN, with Bader's analysis of the density", "program": "our DFT code", "known_error": "In our tests on over 100 crystals, our DFT code's and VASP's mean charges of an element differed by 0.01 e in the median, and by about 0.3 e at most, in perchlorates, where our DFT code's match a calculation with all the electrons."}, "notes": ["Sites are numbered by element in the order of the structure's list, and are given only where an element's atoms differ by 0.05 e or more.", "A Bader charge is not an oxidation state: in a salt it's usually smaller, and in an alloy it also counts how the atoms share the space.", "Our own script averages the atoms' charges, and gives any maximum of the density on a bond between two like atoms of a non-metal or metalloid to those atoms.", "Electrons between the atoms, as in an electride, count as an atom's unless the density has a maximum there.", "The values leave out spin–orbit coupling."], "values": {"mean_charges_e": {"Au": -0.36, "In": 0.86, "Si": 1.14}, "charges_of_unlike_sites_e": {"Au1": -0.52, "Au2": -0.2, "Au3": -0.31, "Au4": -0.42, "Au5": -0.33}, "mean_basin_volumes_Å3": {"Au": 20.6, "In": 16.9, "Si": 11.1}}, "structure": {"cell": {"a": 5.699, "b": 15.776, "c": 5.322, "beta": 118.91}, "sites": [["Au", "2a", 0, 0, 0], ["Au", "2a", 0.5011, 0, 0.5047], ["Au", "4b", 0.0979, 0.2667, 0.765], ["Au", "4b", 0.2267, 0.3578, 0.3721], ["Au", "4b", 0.2825, 0.0967, 0.7871], ["In", "4b", 0.1393, 0.1705, 0.226], ["Si", "2a", 0.6499, 0, 0.1244]], "relaxed_in": "r²SCAN", "starting_structure": "a calculated one from the Alexandria database"}, "ground_state": {"method": "r²SCAN", "program": "our DFT code", "energy_above_hull_meV_per_atom": 44, "magnetic_order": "none"}, "run_times": {"this_property": ["Our DFT code, r²SCAN single point with Bader charges (11 atoms, 405 k-points): 41 s on 16 vCPUs (Intel Xeon)."]}}